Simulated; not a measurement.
{"formula": "SrAl2Sb2", "space_group": "R-3m", "property": "Seebeck coefficient against doping and temperature", "of": {"carriers": "electrons"}, "method": {"name": "Boltzmann equation at a constant relaxation time, on HSE06's bands with spin–orbit coupling, as our own script fitted them to its levels and r²SCAN's", "program": "The DFT code and BoltzTraP2 26.3.1", "known_error": "In our tests on five undoped semimetals at 300 K, it had the wrong sign in two, and missed the measured coefficients by 8 to 79 μV/K, while it gave another, Fe₂VAl, a false gap of about 1 eV. In later tests with the DFT code on ScAs and WSi₂, whose bands overlap by over 1 eV, it had the right signs, and missed their small coefficients by up to 7 μV/K. In our tests on 16 doped crystals with gaps under 1 eV in r²SCAN, it missed 66 measured coefficients by 20 μV/K in the median, and nine in ten by under 70. Our checks add no k-points between the lines that a note describes, so a value can occasionally be off by several times what they show, above all where many bands cross near an edge, as in a supercell."}, "notes": ["Each mass is that of one parabolic band with as many electrons and the same conductivity or Seebeck coefficient. Those are of the electrons alone, and count the undoped crystal's own among them.", "The values without an axis are for grains of all orientations side by side.", "While one sign of carrier conducts, the coefficient depends on how the relaxation time changes with energy, and not on its length. The second set of values has scattering in proportion to the density of states, which in doped crystals missed measurements by more, nearly always falling short, and sometimes had the wrong sign.", "The highest power factor is sought among the dopings of 10¹⁷ to 10²¹ per cm³ that give the coefficient the carriers' own sign, and leave the Fermi level within 0.5 eV of the gap.", "Doping only moves the Fermi level in the static crystal's bands, which is crude at 10²¹ per cm³. Phonon drag and polarons are left out, and whether the crystal can be so doped or so heated isn't calculated."], "caution": "Some of these results are doubtful; see the notes after them.", "structure": {"cell": {"a": 4.362, "c": 27.109}, "sites": [["Sr", "3a", 0, 0, 0], ["Al", "6c", 0, 0, 0.4531], ["Sb", "6c", 0, 0, 0.2523]], "relaxed_in": "r²SCAN+rVV10", "starting_structure": "a calculated one from the Alexandria database"}, "values": {"net_doping_per_cm3": [1e+18, 1e+19, 1e+20, 1e+21], "seebeck_coefficient_microvolt_per_K": {"300 K": [-498, -304, -126, -28], "600 K": [-140, -363, -199, -59], "900 K": [-56, -218, -242, -90]}, "seebeck_coefficient_with_scattering_by_density_of_states_microvolt_per_K": {"300 K": [-436, -264, -95, -1], "600 K": [233, -150, -155, -15], "900 K": [170, 130, -158, -36]}, "seebeck_coefficient_by_axis_microvolt_per_K": {"a": {"300 K": [-499, -304, -127, -30], "600 K": [-305, -378, -200, -61], "900 K": [-207, -315, -247, -91]}, "c": {"300 K": [-490, -304, -125, -10], "600 K": [208, -257, -189, -42], "900 K": [196, 99, -207, -77]}}, "conductivity_over_relaxation_time_1e18_per_ohm_m_s": {"300 K": [0.097, 0.96, 9.5, 79], "600 K": [0.32, 0.98, 9.3, 77], "900 K": [1.4, 1.6, 8.9, 73]}, "conductivity_over_relaxation_time_by_axis_1e18_per_ohm_m_s": {"a": {"300 K": [0.13, 1.3, 13, 110], "600 K": [0.33, 1.3, 12, 110], "900 K": [1.3, 1.9, 12, 100]}, "c": {"300 K": [0.032, 0.32, 3.2, 19], "600 K": [0.31, 0.36, 3.0, 19], "900 K": [1.6, 1.1, 2.8, 18]}}, "undoped_seebeck_coefficient_microvolt_per_K": {"300 K": 58, "600 K": -12, "900 K": -34}, "undoped_seebeck_coefficient_with_scattering_by_density_of_states_microvolt_per_K": {"300 K": 472, "600 K": 246, "900 K": 171}, "undoped_seebeck_coefficient_by_axis_microvolt_per_K": {"a": {"300 K": -223, "600 K": -197, "900 K": -187}, "c": {"300 K": 448, "600 K": 257, "900 K": 202}}, "undoped_conductivity_over_relaxation_time_1e18_per_ohm_m_s": {"300 K": 0.0075, "600 K": 0.32, "900 K": 1.4}, "undoped_conductivity_over_relaxation_time_by_axis_1e18_per_ohm_m_s": {"a": {"300 K": 0.0065, "600 K": 0.29, "900 K": 1.3}, "c": {"300 K": 0.0094, "600 K": 0.4, "900 K": 1.7}}, "undoped_carriers_of_each_sign_per_cm3": {"300 K": 3e+16, "600 K": 1.4e+18, "900 K": 6.5e+18}, "fermi_level_above_the_conduction_band_bottom_eV": {"300 K": [-0.09, -0.02, 0.06, 0.32], "600 K": [-0.19, -0.1, 0.03, 0.31], "900 K": [-0.23, -0.18, -0.01, 0.29]}, "conductivity_mass_in_electron_masses": {"300 K": [0.29, 0.29, 0.3, 0.36], "600 K": [0.3, 0.3, 0.3, 0.37], "900 K": [0.32, 0.32, 0.32, 0.38]}, "seebeck_mass_in_electron_masses": {"300 K": [1.1, 1.1, 1.0, 0.93], "600 K": [1.0, 1.0, 1.0, 1.0], "900 K": [1.0, 1.0, 1.0, 1.1]}, "highest_power_factor_over_relaxation_time_1e10_W_per_m_K2_s": {"300 K": 15, "600 K": 40, "900 K": 67}, "doping_at_that_power_factor_per_cm3": {"300 K": 9e+19, "600 K": 2e+20, "900 K": 4e+20}, "seebeck_coefficient_at_that_power_factor_microvolt_per_K": {"300 K": -137, "600 K": -143, "900 K": -145}, "gap_of_these_bands_eV": 0.29}, "ground_state": {"method": "r²SCAN+rVV10", "program": "dft", "energy_above_hull_meV_per_atom": 36, "magnetic_order": "none"}, "notes_on_the_results": {"notes": ["The bands are r²SCAN's, corrected by a fit to HSE06's own levels at 58 k-points. Near the edges the fit misses a point that is left out of it by about 2 meV, on average.", "The bands have a gap of 0.29 eV, against a gap of 0.10 eV in r²SCAN with spin–orbit coupling.", "Within 0.3 eV of their bottom, the conduction bands have minima at the zone-boundary point k = (0, 0.5, 1) (3 valleys). Here k is in the reciprocal axes of the conventional cell. Valleys with a barrier of under 15 meV between them count as one. Where two bands cross, the interpolation can make the crossing look like a valley.", "The sums count the calculated bands' states within 1.2 eV of the band edges, with BoltzTraP2's limit on the Fermi function's argument (fd._FD_XMAX) set to 60. For the second set, our script finds the mean squared velocity at each energy in bins of 0.005 meV, on up to eight randomly shifted k-meshes.", "BoltzTraP2 interpolated the bands from 1,610 k-points that symmetry leaves distinct, and misses further points near the edges by about 1 meV. The crystal's lattice planes lie up to 9.0 Å apart, so each k-point near a band edge was put on a line of 16 across the zone, at right angles to those planes. As a check, the sums were repeated with lines of half as many, and with a Fourier series that is smoother from one line to the next, and on a coarser mesh of the interpolated bands, each time with other random shifts. That changes the given tables of Seebeck coefficients and conductivities by 3% or less, with a coefficient's size taken as at least 86 μV/K and at most 500.", "The undoped crystal's own electrons and holes change the coefficient by 10 μV/K or more up to 10¹⁹ per cm³ at 600 K and up to 10¹⁹ at 900 K, and the second set's often at heavier doping and lower temperature too. Those values hang on the gap, and on giving electrons and holes the same relaxation time.", "The undoped values hang on the gap, and the coefficient above all on the assumption that electrons and holes have the same relaxation time. At 600 and 900 K the two sets disagree even in its sign, so the bands alone don't settle it. At 300 K they hold only for a perfect crystal, since a real one's defects can outnumber so few carriers.", "The remaining notes are on the crystal's structure and ground state.", "In r²SCAN+rVV10, a gap as narrow as this crystal's is often half the real one, or less."]}, "run_times": {"this_property": ["r²SCAN single point, 2 runs (5 atoms): 4 s (64 k-points) and 7 s (338 k-points) on 4 vCPUs (AMD EPYC).", "r²SCAN single point with band energies, 2 runs (5 atoms, 196 k-points): 6 s (bands at 9 k-points) and 12 s (bands at 89 k-points) on 4 vCPUs (AMD EPYC).", "r²SCAN+SOC single point with band energies, 4 runs (5 atoms, 196 k-points): from 9 s (bands at 42 k-points) to 25 s (bands at 125 k-points) on 16 vCPUs (Intel Xeon), summing to 65 s.", "r²SCAN+SOC single point with band energies, 2 runs (5 atoms, 196 k-points, bands at 10 k-points): 14 to 16 s each on 4 vCPUs (Intel Xeon).", "Gaussian-process model of a hybrid's correction to the bands, 3 runs: 1 to 2 s each on 4 vCPUs (AMD EPYC), summing to 4 s.", "HSE06+SOC single point with band energies, 2 runs (5 atoms, 50 k-points, light settings): 98 s (bands at 20 k-points) and 1.7 min (bands at 28 k-points) on 16 vCPUs (Intel Xeon).", "r²SCAN+SOC single point with band energies, 6 runs (5 atoms, 196 k-points): from 30 s to 56 s (both of those: bands at 209 k-points) on 16 vCPUs (Intel Xeon), summing to 3.8 min.", "BoltzTraP2, band interpolation and Boltzmann transport, 4 runs (5 atoms, 4 bands): from 56 s to 95 s (both of those: 1,610 irreducible k-points) on 4 vCPUs (AMD EPYC), summing to 5.0 min.", "BoltzTraP2, band interpolation and search for valleys (5 atoms, 4 bands, 363 irreducible k-points): 16 s on 4 vCPUs (AMD EPYC).", "Together these used 2.6 vCPU-hours."]}}